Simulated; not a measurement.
{"film": "amorphous In–Zn oxide (In:Zn = 1:2)", "defect": "one added H", "method": "Plane-wave PAW DFT in VASP 6.6.1, with the potentials In_d, Ga_d_GW, Zn, O and H, at 450 eV, in a periodic amorphous cell of about 72 metal atoms, made self-consistent at the one k-point (¼, ¼, ¼). Each run begins with a rough one in PBEsol, which in a charged cell gives a BRMIX warning, as it starts from neutral atoms. Every run is a single point at a structure that r²SCAN relaxed in our DFT code, in a cell that a learned potential had quenched. A defect's structure is a minimum from a search about one site. It needn't be the lowest there, nor its charge the stable one. The cell has one defect for about 100 O, and a uniform background cancels any charge. Its O are matched to the perfect film's by the least movement, which also names any vacant site, and a distance from the defect is from the nearest of that site and its H. r²SCAN and LAK are meta-GGAs, and HSE06 is a screened hybrid. A shift is a core electron's binding energy, as XPS sees it, less its element's mean in the perfect cell. An initial-state shift has no hole, and is that of the depth of r²SCAN's 1s level, for the metals too. A shift with the hole comes from the cost in total energy of taking an electron from one atom's O 1s, In 3d, Ga 2p or Zn 2p shell and out of the cell, while the valence electrons relax, without spin, and the atoms and the other core electrons are held. That cost less the 1s level's depth is set against its mean over eight O, or two atoms of that metal, drawn at random from the perfect cell, and the difference is added to the initial-state shift. A defect's cell is aligned with the perfect one on the levels of the half of the atoms that lie furthest from the defect. The atoms described are any hydroxyl's O, the nearest metal to any H on metal and, where electrons are trapped, the nearby metal or pair of metals whose spheres gain most s electrons in r²SCAN. Beside an H, those must also match the metals that hold the electrons in our DFT code. If that leaves no O or no metal, the most changed one is added, which is that within 4 Å whose 1s level the defect moves most, up or down. In, Ga and Zn count as bonded to O within 2.65, 2.35 and 2.5 Å, and to H within 2.45, 2.2 and 2.25, and H to O within 1.3.", "film's_making": "The film is modelled by 7 cubic, periodic and stoichiometric cells of 156 atoms, with no surface and no hydrogen of their own. A learned potential cooled each from a melt, at 10 K/ps from 1,900 to 700 K, at no pressure. 1 more of this film's cells was dropped for beginning to crystallise. r²SCAN relaxed the cells to zero pressure, though a cube keeps a shear stress of about 1 GPa, and aged them: it put a vacancy (neutral, and +2) or a proton at each O, or a hydride beside each metal atom, relaxed, undid that and relaxed again, and kept any form that was over 0.04 eV lower with no O–O or metal–metal bond. A wider search can still find lower ones. A sputtered or ALD film isn't made so, and its structure may differ.", "known_errors": "An initial-state shift can have the wrong sign beside a defect: in our first 450 or so defects, r²SCAN's hole added 0.4 to 1.0 eV at a hydroxyl, and took 0.3 to 1.0 eV from a metal with trapped electrons, 0.2 ± 0.1 from a hydride's metal and 0.1 ± 0.2 from an O beside a vacancy. Beside a charged defect that was alone, with no free carriers, the shifts would be roughly 0.2 eV higher for each positive charge and lower for each negative one, which can be 100% of them, and that isn't added. The few drawn atoms leave the zero of the shifts with a hole unsure by about 0.04 eV, or 8% of a shift of 0.5 eV. In five defects' cells, a cutoff of 600 eV or four k-points moved r²SCAN's shifts by at most 0.01 eV, or 2% of their mean size. Between gases, such shifts were within about 5% of those of PySCF with all electrons, though each metal had only two or three gases. No larger cell was tried, and no second code has repeated a film.", "lab_check": "Against hydroxyls' measured O 1s shifts in eight crystalline hydroxides and oxyhydroxides, r²SCAN's were 14% (0.16 eV) off on average, mostly too small, which passes our bar of 25%. LAK's and HSE06's were 12% off. In amorphous InGaZnO₄, ZnGa₂O₄ and ZnAl₂O₄, seven separations of O 1s from a metal's line, less the same in that metal's own oxide, were 92% (0.23 eV) off in r²SCAN, which misses that bar, though the sources themselves scatter by 0.1 to 0.3 eV. The shifts of metal–metal bonds in GaSe and InSe had the right sign and were 33% too small, but are too few for a test. No shift at a vacancy or a hydride was checked.", "series": "XPS shifts: added H atoms in amorphous In–Zn oxide (In:Zn = 1:2)", "cell": {"name": "cell 5, site 111", "atoms_with_no_defect": "In24 Zn48 O84", "side_Å": 12.48, "film's_density_g/cm³": 6.17}, "charge": "−1", "hydrogen_is": "a hydroxyl", "atoms_within_4_Å_of_the_defect_or_described_below,_by_their_numbers_in_this_cell,_xyz_in_Å": "H 156: 0.00 0.00 0.00; O 113: -0.64 0.76 -0.14; O 136: 1.08 -1.30 0.26; Zn 70: -0.87 1.26 -2.02; O 111: 0.99 0.77 2.28; Zn 56: -2.62 0.35 0.65; In 14: -0.20 2.40 1.37; Zn 41: 1.57 -1.14 2.07; O 141: 0.44 -1.70 -2.41; In 8: 2.26 -1.57 -1.45; In 18: 0.15 -3.18 0.24; O 126: 2.60 0.69 -1.80; O 75: -1.74 -2.70 -0.55; Zn 62: -2.24 -1.47 -2.01; Zn 68: 1.88 2.47 -1.34; O 82: 1.74 2.90 0.55; Zn 50: 2.75 1.48 1.41; O 93: -2.41 2.06 1.59; O 153: -2.81 -1.16 1.84; O 154: -3.37 -0.02 -1.13; O 145: 0.16 -2.70 2.35; O 74: -1.68 -0.04 -3.30; O 129: 0.40 2.70 -2.51; Zn 29: 4.43 -1.37 -0.12", "about_this_form": ["In r²SCAN this form's highest filled level lies over the conduction edge or within 0.3 eV of it, so in a larger cell the band may take its electrons.", "Its H is bonded as at charge +1, and metals nearby trap the two further electrons. Except in Ga-rich films with no In, such forms nearly always lie over their site's form at +1 in HSE06, even with the Fermi level at the conduction edge.", "The film doesn't go back once this defect is undone, so its changes include a lasting rearrangement."], "atoms": [{"line": "O 1s of atom 113", "is": "a hydroxyl's O", "neighbours_(and_how_many_O_each_metal_has)": "Zn at 1.96 Å (4 O), Zn at 2.18 Å (5 O), In at 2.28 Å (6 O); H at 1.000 Å", "from_the_defect_Å": 1.0, "in_the_perfect_film": "Zn at 1.97 Å (4 O), In at 2.06 Å (4 O), Zn at 2.13 Å (4 O), In at 2.28 Å (6 O)", "moved_from_there_Å": 0.12, "initial-state_shift_in_r²SCAN_eV": 0.55, "of_which_the_change_from_the_perfect_film_eV": 0.17, "shift_with_the_hole_eV": {"r²SCAN": 1.23, "LAK": 1.34, "HSE06": 1.23}}, {"line": "In 3d of atom 8", "is": "a metal with a share of the trapped electrons", "neighbours": "O at 2.06, 2.09 and 2.31 Å; nearest metal Zn at 2.56 Å", "from_the_defect_Å": 3.11, "in_the_perfect_film": "O at 2.01, 2.06, 2.06 and 2.08 Å; nearest metal Zn at 2.88 Å", "moved_from_there_Å": 1.85, "s_electrons_gained_in_r²SCAN": 0.18, "initial-state_shift_in_r²SCAN_eV": -0.15, "of_which_the_change_from_the_perfect_film_eV": -0.3, "shift_with_the_hole_eV": {"r²SCAN": -0.89, "LAK": -0.98, "HSE06": -1.0}}, {"line": "Zn 2p of atom 29", "is": "a metal with a share of the trapped electrons", "neighbours": "O at 1.95, 2.01 and 2.05 Å; nearest metal In at 2.56 Å", "from_the_defect_Å": 4.64, "in_the_perfect_film": "O at 1.96, 1.99, 2.10 and 2.11 Å; nearest metal In at 3.04 Å", "moved_from_there_Å": 0.39, "s_electrons_gained_in_r²SCAN": 0.08, "initial-state_shift_in_r²SCAN_eV": 0.83, "of_which_the_change_from_the_perfect_film_eV": 0.46, "shift_with_the_hole_eV": {"r²SCAN": 0.12, "LAK": 0.05, "HSE06": 0.02}}], "other_atoms_within_4_Å": {"columns": "the atom (and its neighbours), its distance from the defect in Å, its initial-state shift in r²SCAN, and the change in that from the perfect film, in eV", "rows": ["O 136 (In2Zn, was In2Zn2) 1.71 -0.49 -0.90", "Zn 70 (4 O) 2.54 -0.01 -0.03", "O 111 (InZn3) 2.60 0.02 -0.25", "Zn 56 (5 O, was 4 O) 2.72 -0.24 -0.01", "In 14 (6 O) 2.78 -0.02 -0.04", "Zn 41 (4 O) 2.83 0.26 -0.01", "O 141 (InZn2, was InZn3) 2.98 -0.53 -0.50", "In 18 (5 O) 3.19 0.09 -0.42", "O 126 (In2Zn2, was In2Zn) 3.24 -0.15 0.10", "O 75 (In2Zn2) 3.26 0.14 0.03", "Zn 62 (4 O, was 5 O) 3.35 0.24 0.08", "Zn 68 (4 O) 3.38 0.04 0.16", "O 82 (InZn3) 3.43 0.00 0.03", "Zn 50 (4 O) 3.43 -0.01 0.10", "O 93 (InZn3) 3.54 0.27 0.06", "O 153 (Zn4) 3.55 -0.14 0.04", "O 154 (InZn3) 3.56 0.03 0.08", "O 145 (InZn3) 3.58 0.40 -0.26", "O 74 (InZn3) 3.70 0.43 0.06", "O 129 (Zn4) 3.71 -0.01 0.24"]}, "initial-state_shifts_in_r²SCAN_of_the_cell's_83_O_other_than_a_hydroxyl's": {"mean_change_from_the_perfect_film_of_the_12_within_4_Å_eV": -0.11, "greatest_eV": {"here": 0.71, "at_the_same_sites_in_the_perfect_film": 0.74}, "number_over_+0.8_eV": {"here": 0, "at_the_same_sites_in_the_perfect_film": 0}}, "rough_addition_to_the_shifts_beside_the_defect_if_it_were_alone,_with_no_background_or_free_carriers,_as_a_point_charge_in_the_film's_calculated_static_permittivity_eV": -0.2, "mean_seconds_for_one_hole_on_16_vCPUs,_with_the_last_two_starting_from_r²SCAN's_orbitals": {"the start in PBEsol": 195, "r²SCAN": 341, "LAK": 432, "HSE06": 1972}, "run_times": ["r²SCAN ground state, with core levels and field gradients, in VASP, 2 runs (156 to 157 atoms): 573 to 771 s each on 16 vCPUs (AMD EPYC).", "single points with a core hole in r²SCAN, then LAK, then HSE06, in VASP, 3 runs (157 atoms): 2,278 to 3,704 s each on 16 vCPUs (AMD EPYC, Intel Xeon).", "LAK ground state, with core levels and field gradients, in VASP (157 atoms): 562 s on 16 vCPUs (Intel Xeon).", "HSE06 ground state, with core levels and field gradients, in VASP (157 atoms): 3,070 s on 16 vCPUs (AMD EPYC)."]}